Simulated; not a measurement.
{"formula": "Rh2MnSb", "space_group": "I4/mmm", "property": "surface energy and work function", "of": {"face": "(1 0 1)", "terminations": ["Rh, with Sb at 0.90 Å beneath it as cut", "Mn, with Rh at 0.90 Å beneath it as cut"]}, "method": {"name": "r²SCAN on a slab", "program": "dft", "known_error": "In our r²SCAN tests on four faces of Fe and Ni, work functions were 0.25 to 1.0 eV too low, and Fe's mean surface energy matched measurement; other magnets' are untested."}, "notes": ["The slab was started in the crystal's magnetic order, and no other was tried at the face.", "The surface stress is rough: in our test on one face of a metal, it went from 0.8 to 1.9 N/m with the mesh and the thickness.", "The moments are sizes, for each element's outermost atoms, however deep those lie. Each is within a sphere whose radius is about 0.4 of its atom's shortest bond, so a change in that bond at the face changes the value by that alone.", "The cut breaks 23.4 Rh–Mn (2.73 Å), 11.7 Mn–Sb (2.94 Å), 11.7 Rh–Rh (2.94 Å) and 11.7 Rh–Sb (2.73 Å) bonds per nm², for the two new faces together.", "The slab's two sides differ, so its energy and stress are their means, and any pair of numbers is in the order of the terminations.", "The slab is bare and stoichiometric. A learned potential (PET-OMat) chose its cut and starting positions, from which r²SCAN relaxed it, with its middle held. A reconstruction may have been missed, and no other thickness was tried.", "The values leave out spin–orbit coupling.", "The remaining notes are on the crystal's structure and ground state.", "r²SCAN can give a metal moments that are too large, or that the real one lacks, and can choose the wrong order."], "structure": {"cell": {"a": 4.158, "c": 7.078}, "sites": [["Rh", "4d", 0, 0.5, 0.25], ["Mn", "2a", 0, 0, 0], ["Sb", "2b", 0, 0, 0.5]], "relaxed_in": "r²SCAN", "starting_structure": "a calculated one from the Materials Cloud three-dimensional crystals database, as copied in the data set Massive Atomic Diversity", "slab": {"atoms": 12, "thickness_A": 10.8, "surface_cell": {"a": 4.16, "b": 4.6, "gamma": 116.9}}}, "values": {"mean_surface_energy_J_per_m2": 1.55, "work_function_eV": [4.41, 3.79], "mean_tensile_surface_stress_averaged_over_directions_N_per_m": 1.6, "outer_atoms_move_out_from_slab_middle_A": [{"Rh": -0.34}, {"Mn": -0.03}], "moment_within_spheres_of_topmost_atoms_μB": [{"Mn": 3.79}, {"Mn": 4.24}], "their_moment_within_spheres_in_the_crystal_μB": [{"Mn": 3.97}, {"Mn": 3.97}]}, "ground_state": {"method": "r²SCAN", "program": "dft", "energy_above_hull_meV_per_atom": 29, "magnetic_order": "ferromagnetic"}, "notes_on_the_results": {"notes": ["Another cut of this face gives 1.61 J/m².", "Another cut of this face gives 1.53 J/m²."]}, "run_times": {"this_property": ["The learned potential PET-OMat, first guess at the structure, which DFT may not use (4 atoms): 10 s on 4 vCPUs (AMD EPYC).", "The learned potential PET-OMat, screening and relaxations of candidate slabs, 3 runs (at most 96 atoms): from 23 s (1 face) to 2.0 min (13 faces) on 16 vCPUs (AMD EPYC), summing to 2.9 min.", "r²SCAN relaxation in a fixed cell, 5 runs (spin-polarised, cell with vacuum): from 38 s (12 atoms, 81 k-points, 5 steps) to 84 s (24 atoms, 40 k-points, 5 steps) on 16 vCPUs (AMD EPYC), summing to 5.2 min.", "r²SCAN single point, 7 runs (spin-polarised): from 40 s (8 atoms, 1,900 k-points) to 2.0 min (24 atoms, 96 k-points, cell with vacuum) on 16 vCPUs (AMD EPYC), summing to 9.5 min.", "r²SCAN single point, 2 runs (4 atoms, spin-polarised): 1.8 min (3,480 k-points) and 1.8 min (3,211 k-points) on 4 vCPUs (AMD EPYC).", "Together these used 4.9 vCPU-hours.", "These runs were for 5 cuts of its faces together."]}}